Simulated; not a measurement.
{"series": "Sc(Cp)* + H* → Sc* + CpH* (CpH is cyclopentadiene, C5H6) (Cp is cyclopentadienyl, C5H5), on the clean faces of conductors", "what_changes": "the face", "about": "These values are gathered from the members' own records, and the series may have further members that aren't given here. A pair of members is compared in the methods that have both. The methods disagree on it if two put it in opposite orders, each by more than any stated margin, and it's otherwise too close to tell if one is within that margin. Signs are counted likewise. A percentage is null where the mean size is within the margin. Agreement between methods doesn't show that they're right.", "quantities": [{"quantity": "the reaction's energy, in eV", "methods_and_checks": ["Plane-wave PAW DFT. rev-vdW-DF2 made the structures and vibrations, from starts that learned potentials proposed, and r²SCAN+rVV10, optB88-vdW and RPBE are single points on those structures. optB88-vdW is close kin to rev-vdW-DF2, so their agreement shows little, and RPBE has no dispersion, so it binds large fragments too weakly. A star marks what is adsorbed. Each fragment is alone in its cell on a clean face, where a film that grows is crowded and rough. Energies are electronic, with no zero-point energy unless they say so. Against 9 binding energies of H, O and small molecules on Ru, Rh and Ir, derived from measurements, the mean absolute error was 0.33 eV (29% of the mean size) in rev-vdW-DF2, 0.49 (43%) in r²SCAN+rVV10, 0.33 (29%) in optB88-vdW and 0.29 (25%) in RPBE. In rev-vdW-DF2, all of them were too strong. RPBE's error is mostly that of NH₃ and two alkanes, which it binds too weakly or not at all. In rev-vdW-DF2, 7 differences between them of over 0.2 eV (0.61 on average) were 25% off, and 100% had the right sign. So rev-vdW-DF2 missed our pass mark (0.2 eV and 25%, with differences under 50% off and 85% right in sign). Trends between faces are barely tested. No measured case had a halogen, a precursor or a large ligand, or was on Mo or a compound. In all 26 whole reactions that were checked against tabulated enthalpies (of metal halides, carbonyls and RuO₄), all four methods put the way from the gaseous precursor to the film too far uphill, by a mean 1.6 to 1.9 eV a molecule (47% to 57% of the mean size). Their spread doesn't show this error, and how it's shared among the steps is unknown."], "members": [{"member": "Al₃Sc(111)", "rev-vdW-DF2": 2.06, "r²SCAN+rVV10": 2.29, "optB88-vdW": 2.13, "RPBE": 2.41}, {"member": "ScSi(010)", "rev-vdW-DF2": 1.8, "r²SCAN+rVV10": 2.08, "optB88-vdW": 1.81, "RPBE": 2.03}], "agreement": {"margin": 0.05, "all methods but RPBE": {"on_each_member's_sign": {"agree": 2, "disagree": 0}, "on_each_pair's_order": {"agree": 1, "disagree": 0}}, "all methods": {"on_each_member's_sign": {"agree": 2, "disagree": 0}, "on_each_pair's_order": {"agree": 1, "disagree": 0}}, "r²SCAN+rVV10 against rev-vdW-DF2": {"on_each_member's_sign": {"agree": 2, "disagree": 0}, "on_each_pair's_order": {"agree": 1, "disagree": 0}, "mean_difference": 0.255, "mean_absolute_difference_as_percent_of_the_mean_size": 13.2, "mean_absolute_difference_in_changes_between_members_as_percent_of_their_mean_size": 19.2}, "optB88-vdW against rev-vdW-DF2": {"on_each_member's_sign": {"agree": 2, "disagree": 0}, "on_each_pair's_order": {"agree": 1, "disagree": 0}, "mean_difference": 0.04, "mean_absolute_difference_as_percent_of_the_mean_size": 2.1, "mean_absolute_difference_in_changes_between_members_as_percent_of_their_mean_size": 23.1}, "RPBE against rev-vdW-DF2": {"on_each_member's_sign": {"agree": 2, "disagree": 0}, "on_each_pair's_order": {"agree": 1, "disagree": 0}, "mean_difference": 0.29, "mean_absolute_difference_as_percent_of_the_mean_size": 15.0, "mean_absolute_difference_in_changes_between_members_as_percent_of_their_mean_size": 46.2}}}, {"quantity": "the barrier, as the rise from the reactants to the highest of them, the top and the products, in eV", "methods_and_checks": ["Plane-wave PAW DFT. rev-vdW-DF2 made the structures and vibrations, from starts that learned potentials proposed, and r²SCAN+rVV10, optB88-vdW and RPBE are single points on those structures. optB88-vdW is close kin to rev-vdW-DF2, so their agreement shows little, and RPBE has no dispersion, so it binds large fragments too weakly. A star marks what is adsorbed. Each fragment is alone in its cell on a clean face, where a film that grows is crowded and rough. Energies are electronic, with no zero-point energy unless they say so. Against 15 barriers of small molecules on Ru, Rh, Ir and NiAl, derived from measurements (three are those of functionals that match molecular beams, one of them RPBE), the mean absolute error was 0.41 eV (46% of the mean size) in rev-vdW-DF2, 0.50 (55%) in r²SCAN+rVV10, 0.35 (39%) in optB88-vdW and 0.16 (18%) in RPBE. On average rev-vdW-DF2 put the 7 from the gas 0.56 eV (77%) too low, the 5 splittings on the surface 0.29 eV (31%) too low and the 3 recombinations 0.28 eV (22%) too high. In rev-vdW-DF2, 29 differences between them of over 0.2 eV (0.87 on average) were 58% off, and 86% had the right sign. So rev-vdW-DF2 missed our pass mark (0.2 eV and 25%, with differences under 50% off and 85% right in sign). RPBE met it. Trends between faces are barely tested. No measured case had a halogen, a precursor or a large ligand, or was on Mo or a silicide. In all 26 whole reactions that were checked against tabulated enthalpies (of metal halides, carbonyls and RuO₄), all four methods put the way from the gaseous precursor to the film too far uphill, by a mean 1.6 to 1.9 eV a molecule (47% to 57% of the mean size). Their spread doesn't show this error, and how it's shared among the steps is unknown."], "members": [{"member": "Al₃Sc(111)", "rev-vdW-DF2": 2.73, "r²SCAN+rVV10": 3.11, "optB88-vdW": 2.79, "RPBE": 3.09}, {"member": "ScSi(010)", "rev-vdW-DF2": 2.13, "r²SCAN+rVV10": 2.32, "optB88-vdW": 2.14, "RPBE": 2.28}], "agreement": {"margin": 0.05, "all methods but RPBE": {"on_each_member's_sign": {"agree": 2, "disagree": 0}, "on_each_pair's_order": {"agree": 1, "disagree": 0}}, "all methods": {"on_each_member's_sign": {"agree": 2, "disagree": 0}, "on_each_pair's_order": {"agree": 1, "disagree": 0}}, "r²SCAN+rVV10 against rev-vdW-DF2": {"on_each_member's_sign": {"agree": 2, "disagree": 0}, "on_each_pair's_order": {"agree": 1, "disagree": 0}, "mean_difference": 0.285, "mean_absolute_difference_as_percent_of_the_mean_size": 11.7, "mean_absolute_difference_in_changes_between_members_as_percent_of_their_mean_size": 31.7}, "optB88-vdW against rev-vdW-DF2": {"on_each_member's_sign": {"agree": 2, "disagree": 0}, "on_each_pair's_order": {"agree": 1, "disagree": 0}, "mean_difference": 0.035, "mean_absolute_difference_as_percent_of_the_mean_size": 1.4, "mean_absolute_difference_in_changes_between_members_as_percent_of_their_mean_size": 8.3}, "RPBE against rev-vdW-DF2": {"on_each_member's_sign": {"agree": 2, "disagree": 0}, "on_each_pair's_order": {"agree": 1, "disagree": 0}, "mean_difference": 0.255, "mean_absolute_difference_as_percent_of_the_mean_size": 10.5, "mean_absolute_difference_in_changes_between_members_as_percent_of_their_mean_size": 35.0}}}]}